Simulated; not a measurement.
{"formula": "Ti3Sn", "space_group": "Pm-3m", "property": "surface energy and work function", "of": {"face": "(1 1 0)", "terminations": ["TiSn, with 2 Ti at 1.48 Å beneath it as cut", "2 Ti, with TiSn at 1.48 Å beneath it as cut"]}, "method": {"name": "r²SCAN on a slab", "program": "dft", "known_error": "In our r²SCAN tests on four faces of Fe and Ni, work functions were 0.25 to 1.0 eV too low, and Fe's mean surface energy matched measurement; other magnets' are untested."}, "notes": ["Those differ slightly, which adds to the error of any difference between the runs, and can by itself fail a check.", "The slab was started in the crystal's magnetic order, and no other was tried at the face.", "The surface stress is rough: in our test on one face of a metal, it went from 0.8 to 1.9 N/m with the mesh and the thickness.", "The moments are sizes, for each element's outermost atoms, however deep those lie. Each is within a sphere whose radius is about 0.4 of its atom's shortest bond, so a change in that bond at the face changes the value by that alone.", "The cut breaks 24.1 Ti–Sn (2.96 Å) and 24.1 Ti–Ti (2.96 Å) bonds per nm², for the two new faces together.", "The slab's two sides differ, so its energy and stress are their means, and any pair of numbers is in the order of the terminations.", "The slab is bare and stoichiometric. A learned potential (PET-OMat) chose its cut and starting positions, from which r²SCAN relaxed it, with its middle held. A reconstruction may have been missed, and no other thickness was tried.", "The values leave out spin–orbit coupling.", "The remaining notes are on the crystal's structure and ground state.", "A real form can lie above another if it is made at high pressure or temperature. DFT can also misrank two forms, as r²SCAN puts rutile above anatase, and hcp Co above bcc.", "r²SCAN can give a metal moments that are too large, or that the real one lacks, and can choose the wrong order."], "caution": "Some of these results are doubtful; see the notes after them.", "values": {"mean_surface_energy_J_per_m2": 1.78, "work_function_eV": [4.02, 3.45], "mean_tensile_surface_stress_averaged_over_directions_N_per_m": 1.2, "outer_atoms_move_out_from_slab_middle_A": [{"Sn": 0.01, "Ti": -0.1}, {"Ti": -0.21}], "moment_within_spheres_of_topmost_atoms_μB": [{"Ti": 1.37}, {"Ti": 1.23}], "their_moment_within_spheres_in_the_crystal_μB": [{"Ti": 1.07}, {"Ti": 1.07}]}, "structure": {"cell": {"a": 4.192}, "sites": [["Ti", "3c", 0, 0.5, 0.5], ["Sn", "1a", 0, 0, 0]], "relaxed_in": "r²SCAN", "starting_structure": "a calculated one from the Materials Project", "slab": {"atoms": 16, "thickness_A": 11.9, "surface_cell": {"a": 4.19, "b": 5.93, "gamma": 90.0}}}, "ground_state": {"method": "r²SCAN", "program": "dft", "energy_above_hull_meV_per_atom": 41, "magnetic_order": "ferromagnetic"}, "notes_on_the_results": {"notes": ["Another cut of this face gives 1.76 J/m².", "Another cut of this face, which the learned potential puts about as low or lower, wasn't calculated to the end or failed a check.", "The remaining notes are on the crystal's structure and ground state.", "The crystal lies 41 meV per atom above another structure of this formula, one built by analogy in space group Pm-3n."]}, "run_times": {"this_property": ["The learned potential PET-OMat, first guess at the structure, which DFT may not use (4 atoms): 13 s on 4 vCPUs (Intel Xeon).", "The learned potential PET-OMat, screening and relaxations of candidate slabs, 3 runs (at most 96 atoms): from 26 s (1 face) to 73 s (8 faces) on 16 vCPUs, summing to 2.1 min.", "r²SCAN relaxation in a fixed cell, 3 runs (spin-polarised, cell with vacuum): from 93 s (12 atoms, 81 k-points, 4 steps) to 13 min (32 atoms, 35 k-points, 7 steps) on 16 vCPUs (AMD EPYC), summing to 18 min.", "r²SCAN single point, 2 runs (spin-polarised, cell with vacuum): 70 s (20 atoms, 100 k-points) and 3.2 min (16 atoms, 130 k-points) on 16 vCPUs (AMD EPYC).", "r²SCAN single point (32 atoms, 70 k-points, spin-polarised, cell with vacuum): 42 min on 32 vCPUs (Intel Xeon).", "r²SCAN single point, 3 runs (4 atoms, spin-polarised): from 20 s (2,704 k-points) to 55 s (2,860 k-points) on 4 vCPUs (AMD EPYC), summing to 2.2 min.", "r²SCAN single point, 3 runs (spin-polarised): from 23 s (12 atoms, 169 k-points, cell with vacuum) to 1.8 min (32 atoms, 70 k-points, cell with vacuum) on 16 vCPUs (AMD EPYC), summing to 2.7 min.", "r²SCAN relaxation in a fixed cell, 2 runs (spin-polarised, cell with vacuum, 6 steps): 46 s (16 atoms, 63 k-points) and 1.9 min (32 atoms, 35 k-points) on 16 vCPUs (AMD EPYC).", "r²SCAN single point, with its SCF unconverged (32 atoms, 70 k-points, spin-polarised, cell with vacuum): 17 min on 16 vCPUs (AMD EPYC).", "Together these used 35 vCPU-hours.", "These runs were for 5 cuts of its faces together."]}}